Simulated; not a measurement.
{"formula": "Bi2Mo3O12", "space_group": "P2_1/c", "property": "relaxed structure and ground state", "method": {"name": "r²SCAN", "program": "VASP 6.6.1", "in_general": "The crystal is relaxed with density functional theory in VASP, a plane-wave PAW code, using r²SCAN, a meta-GGA functional, with spin. DFT starts from a learned potential's guess (PET-MAD or PET-OMat) where that lies near the starting structure, and from the starting structure too where the guess goes far. A few collinear magnetic orders are tried wherever a moment survives, and the relaxation keeps the starting symmetry unless such an order lowers it. All this is at 0 K, for perfectly ordered crystals, without zero-point energy, spin–orbit coupling, a Hubbard U or long-range dispersion forces. VASP gives the energies, forces and stresses, and our own optimiser moves the atoms and the cell, with the stress corrected for the finite cutoff.", "caveats": ["Spin–orbit coupling, which is left out, may narrow this gap. In our tests on 266 insulators with bismuth, pooled over methods from PBE and r²SCAN to hybrids and G₀W₀, it took 0.45 eV off the gap in the median, and up to 1.7."]}, "caution": "Some of these results are doubtful; see the notes after them.", "structure": {"cell": {"a": 7.712, "b": 11.462, "c": 11.944, "beta": 114.62}, "sites": [["Bi", "4e", 0.0901, 0.1295, 0.4187], ["Bi", "4e", 0.2634, 0.6327, 0.7567], ["Mo", "4e", 0.0439, 0.6137, 0.4191], ["Mo", "4e", 0.2599, 0.1322, 0.8001], ["Mo", "4e", 0.4241, 0.6503, 0.1072], ["O", "4e", 0.0443, 0.2087, 0.8004], ["O", "4e", 0.0605, 0.0538, 0.2394], ["O", "4e", 0.1272, 0.2107, 0.0781], ["O", "4e", 0.135, 0.549, 0.5776], ["O", "4e", 0.156, 0.0584, 0.6595], ["O", "4e", 0.2219, 0.6961, 0.1487], ["O", "4e", 0.2323, 0.7042, 0.4328], ["O", "4e", 0.2962, 0.5607, 0.9787], ["O", "4e", 0.3037, 0.029, 0.9107], ["O", "4e", 0.3756, 0.2073, 0.4286], ["O", "4e", 0.4568, 0.0502, 0.28], ["O", "4e", 0.4875, 0.1854, 0.7966]], "relaxed_in": "r²SCAN", "starting_structure": "a calculated one from the Materials Project", "before_relaxation": {"space_group": "P2_1/c", "cell": {"a": 7.695, "b": 11.408, "c": 11.848, "beta": 114.31}, "sites": [["Bi", "4e", 0.093, 0.1293, 0.4224], ["Bi", "4e", 0.2611, 0.6328, 0.7582], ["Mo", "4e", 0.0477, 0.6154, 0.4189], ["Mo", "4e", 0.2594, 0.1318, 0.7952], ["Mo", "4e", 0.4239, 0.6484, 0.1069], ["O", "4e", 0.0471, 0.2075, 0.8012], ["O", "4e", 0.059, 0.0517, 0.2384], ["O", "4e", 0.1244, 0.2119, 0.0769], ["O", "4e", 0.1421, 0.5485, 0.5752], ["O", "4e", 0.1526, 0.0575, 0.6535], ["O", "4e", 0.22, 0.6961, 0.1464], ["O", "4e", 0.2328, 0.7074, 0.4279], ["O", "4e", 0.297, 0.5578, 0.9777], ["O", "4e", 0.3105, 0.0272, 0.9056], ["O", "4e", 0.3785, 0.2068, 0.4307], ["O", "4e", 0.4579, 0.0479, 0.2802], ["O", "4e", 0.4831, 0.1889, 0.7897]]}}, "values": {"volume_Å3_per_atom": 14.12, "density_g_per_cm3": 6.21, "formation_energy_eV_per_atom": -1.917, "cohesive_energy_eV_per_atom": 5.15, "band_gap_eV": 2.89, "least_direct_gap_eV": 2.92, "magnetic_order": "none"}, "notes_on_the_results": {"notes": ["Relaxed Bi₂Mo₃O₁₂: space group P2_1/c, 68 atoms in the primitive cell, 14.12 Å³ per atom, 6.21 g/cm³", "Neighbours: Bi1 and Bi2 have 8 O at 2.17 to 2.90 Å. Mo1, Mo2 and Mo3 have 5 O (4 at 1.70 to 1.90 and 1 at 2.16 to 2.33 Å) [distorted MoO₅ square pyramid; more O from 2.60 Å]. O1 and O6 have 1 Mo at 1.88 to 1.90 Å and 2 Bi at 2.27 to 2.35 Å. O2 has 1 Mo at 1.85 Å and 2 Bi at 2.23 and 2.61 Å. O3 and O11 have 1 Mo at 1.72 to 1.74 Å and 1 Bi at 2.52 to 2.57 Å (Mo–O–Bi 128 to 138°). O4, O10 and O12 have 2 Mo (1 at 1.88 and 1 at 2.16 to 2.33 Å) and 1 Bi at 2.17 to 2.34 Å. O5 and O8 have 1 Mo at 1.75 to 1.77 Å and 2 Bi at 2.62 to 2.82 Å. O7 has 1 Mo at 1.74 Å and 1 Bi at 2.90 Å (Mo–O–Bi 129°). O9 has 1 Mo at 1.70 Å. The shortest Mo–Mo distance is 3.34 Å, Bi–Mo 3.57 Å and Bi–Bi 3.81 Å.", "DFT ends in this structure from the starting structure. From a learned potential's guess it ends with 60 of the 68 atoms over 0.15 Å from their places here, by up to 0.58 Å for O, in a cell that is strained by up to 5%. That is 75 meV lower for all 68 atoms together, though on another k-mesh.", "Formation energy: −1.917 eV per atom, from rhombohedral Bi (space group R-3m), bcc Mo (space group Im-3m) and O₂ molecules.", "Magnetism: no moments survive from a start with parallel spins.", "Band gap (r²SCAN): 2.89 eV, indirect, from a point near k = (0.17, 0, 0.33) to Γ. At their nearest, the two edges' k-points lie 0.29 Å⁻¹ apart. The least direct gap is 2.92 eV, at a point near k = (0.12, 0.06, 0.3). Spin–orbit coupling, which is left out, may narrow this gap. In our tests on 266 insulators with bismuth, pooled over methods from PBE and r²SCAN to hybrids and G₀W₀, it took 0.45 eV off the gap in the median, and up to 1.7. Here k is in the reciprocal axes of the conventional cell."]}, "run_times": {"this_calculation": ["The learned potential PET-MAD, first guess at the structure, which DFT may not use (68 atoms): 33 s on 4 vCPUs (AMD EPYC).", "VASP, r²SCAN single point, 4 runs (68 atoms): from 28 min (6 k-points, spin-polarised, light settings) to 49 min (24 k-points) on 16 vCPUs (AMD EPYC), summing to 2.5 h.", "The learned potential PET-OMat, finite-difference Hessian to precondition DFT's relaxation, 3 runs (68 atoms): 22 to 26 s each on 4 vCPUs (AMD EPYC), summing to 72 s.", "VASP, r²SCAN relaxation, 3 runs (68 atoms, 4 steps): from 33 min (6 k-points) to 36 min (4 k-points) on 16 vCPUs (AMD EPYC), summing to 1.7 h.", "VASP, r²SCAN single point with band energies (68 atoms, 12 k-points, bands at 75 k-points): 3.1 h on 16 vCPUs (AMD EPYC).", "Together these used 118 vCPU-hours."]}}